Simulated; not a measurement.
{"formula": "ThSe2Br2", "space_group": "C2/m", "property": "band gap", "method": {"name": "HSE06, without phonons or spin–orbit coupling, but for the values that name the coupling", "program": "dft", "known_error": "In our tests on 150 semiconductors to which it gave 1 to 4 eV, HSE06 missed the measured gap by 0.3 eV on average, and was up to about 1 eV too narrow in ionic ones."}, "notes": ["HSE06's band edges were sought on its k-mesh, at points where the ground state's bands lie at or near their edges, and where its own levels pointed to a narrower gap. So a place that symmetry doesn't fix is usually taken from those bands, and is only rough.", "The change that spin–orbit coupling makes to the gap is from HSE06 made self-consistent with it.", "Coordinates of k are in the reciprocal axes of the conventional cell."], "caution": "The crystal's structure or ground state is in some doubt; see the notes after the results.", "values": {"band_gap_eV": 2.29, "gap_type": "indirect", "valence_top_at": "near k = (0.27, 0.32, −0.25)", "conduction_bottom_at": "near k = (0.5, 0, −0.5)", "least_direct_gap_eV": 2.33, "least_direct_gap_at": "near k = (0.5, 0, −0.5)", "band_gap_with_spin_orbit_eV": 2.26, "least_direct_gap_with_spin_orbit_eV": 2.3}, "structure": {"cell": {"a": 7.148, "b": 13.577, "c": 7.114, "beta": 110.79}, "sites": [["Th", "4g", 0, 0.1444, 0], ["Se", "4i", 0.138, 0, 0.3371], ["Se", "4i", 0.3347, 0, 0.1311], ["Br", "8j", 0.2678, 0.2939, 0.2545]], "relaxed_in": "r²SCAN+rVV10", "starting_structure": "a calculated one from the Alexandria database"}, "ground_state": {"method": "r²SCAN+rVV10", "program": "dft", "energy_above_hull_meV_per_atom": 14, "band_gap_eV": 1.64, "band_gap_with_spin_orbit_eV": 1.61, "magnetic_order": "none"}, "notes_on_the_results": {"notes": ["At their nearest, the two edges' k-points lie 0.30 Å⁻¹ apart.", "The remaining notes are on the crystal's structure and ground state.", "The crystal's relaxation moved far from the starting structure."]}, "run_times": {"this_property": ["HSE06 single point with band energies, 2 runs (10 atoms): 14 s (18 k-points, bands at 2 k-points) and 34 s (36 k-points, bands at 6 k-points) on 16 vCPUs (Intel Xeon).", "HSE06+SOC single point with band energies (10 atoms, 18 k-points, bands at 2 k-points): 2.9 min on 16 vCPUs (Intel Xeon).", "Together these used 59 vCPU-minutes."]}}